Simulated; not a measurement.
{"reaction": "B(NMe2)(OH)2 → B(OH)2 + NMe2", "what": "Loss of NMe2 from (dimethylamino)dihydroxyborane as a radical, in the gas", "ligands": {"NMe2": "dimethylamido", "OH": "hydroxo"}, "about": "Each species is calculated as one uncharged molecule in vacuum, in its lowest form found, whatever its form in a real solid, liquid or vapour. Molecules are chosen to fill series, and some have never been made.", "series": ["Loss of NMe2 from M(NMe2)(OH)2 as a radical, in the gas", "Loss of X from B(OH)2X as a radical, in the gas", "Loss of NMe2 from B(NMe2)Z2 as a radical, in the gas", "Loss of NMe2 from B(NMe2)ₙ(OH)₃₋ₙ as a radical, in the gas"], "method": {"program": "Our DFT code, in Gaussian basis sets, with all electrons and scalar relativity (X2C).", "structures": "Shapes, conformers and spins were searched with the learned potential OrbMol-v2. The lowest few of each spin were then relaxed in PBE0-D3(BJ), which also gave the harmonic vibrations. That used x2c-TZVPPall on C and H, and the energies' basis on other atoms.", "energies": "Single points on those structures, each with a search for lower electronic states, in x2c-TZVPPall (quadruple zeta from K on) with added diffuse functions, and with no counterpoise correction. Open shells are unrestricted, and so is a singlet where that lowers it. Each species has the spin that is lowest in ωB97M-V, which is the main method. ωB97M(2) is a double hybrid.", "CCSD(T)": "On restricted Hartree–Fock orbitals, in x2c-TZVPPall, plus MP2's change on going to x2c-QZVPPall with added diffuse functions. Hf to Hg instead have cc-pwCVTZ-PP and cc-pwCVQZ-PP, with core potentials. The valence is correlated, with any shells just under it, and the rest is frozen. It isn't extrapolated to a complete basis.", "ωB97M-V in PySCF": "A repeat in a second code, PySCF, on the same structures, in def2-TZVPPD, which has core potentials beyond Kr and otherwise no relativity.", "thermal_terms": "An ideal gas at 1 bar, of rigid rotors with PBE0-D3(BJ)'s unscaled harmonic vibrations. The entropy of modes under about 100 cm⁻¹ is damped by Grimme's formula. Only one conformer counts, so entropies and free energies of floppy molecules are rough. All the methods share these terms, and the spin–orbit shift.", "charges_and_bond_orders": "Intrinsic charges and spin populations come from our DFT code's own form of intrinsic atomic orbitals, and bond orders are Wiberg–Mayer indices in similar orbitals.", "spin_orbit_coupling": "Only degenerate radicals' first-order lowering is counted, from their PBE0 orbitals, or for a free atom from our DFT code's built-in PBE atom."}, "check_against_measurements": "This reaction counts as unchecked, as the check had too few cases like it. On 36 measured main-group bond enthalpies (nearly all to H, halogens or alkyls, and none of them to Ga or In), ωB97M-V is off by a mean of 10 kJ/mol (3.1%), and passes the marks that were set beforehand.", "check_of_the_search": "Of 139 random reactions that were searched again, with 2.5 times the effort and other random starts, 0 of 263 species and 2 of 32 saddles came out over 4 kJ/mol lower. The largest fall in a barrier was 41 kJ/mol (13%). The reaction enthalpies moved by a mean of 0.1 kJ/mol (0.04%). That leaves out 1 whose repeat hadn't ended.", "products_less_reactants": {"enthalpy_at_298_K_kJ_per_mol": {"ωB97M-V": 491.0, "PBE0-D3(BJ)": 469.0, "r²SCAN-D4": 449.8, "ωB97M(2)": 492.1, "CCSD(T)": 488.6, "ωB97M-V in PySCF": 490.8}, "agreement": "The 6 values agree on its sign. They span 42 kJ/mol, or 9% of ωB97M-V's.", "its_parts_kJ_per_mol": {"ωB97M-V electronic energy": 508.7, "spin–orbit shift": 0.0, "PBE0-D3(BJ) zero-point energy": -21.8, "heating to 298 K": 4.2}, "PBE0-D3(BJ)_entropy_at_298_K_J_per_mol_K": 182, "ωB97M-V_Gibbs_energy_at_1_bar_kJ_per_mol": {"298 K": 437, "500 K": 400, "700 K": 363}, "D3(BJ)_dispersion's_part_of_PBE0's_value_kJ_per_mol": 8.4}, "the_broken_bond_in_PBE0-D3(BJ)": {"ligand": "NMe2", "distances_Å": {"B–N": 1.414}, "bond_order": 1.14, "relaxed_force_constant_N_per_m": 601, "ligand's_intrinsic_charge_e": -0.11, "ligand's_Bader_charge_e": -0.73, "electronic_energy_to_part_the_unrelaxed_fragments_kJ_per_mol": 498, "their_relaxation_afterwards_kJ_per_mol": {"the rest": -11, "the ligand": -2}}, "ceilings_on_the_rate": {"method": "A rough ceiling, as no path was searched: the equilibrium constant, times the rate at which the two products would rejoin if every collision of hard spheres 5 Å across did so, and at most kT/h. A barrier to rejoining, a change of spin or the need to line up makes the real rate lower, perhaps by powers of ten. It's the forward rate alone, in the high-pressure limit, so a small molecule at a reactor's pressure can be far slower, and a surface far faster. The rates aren't checked against measurements, and an error of 10 kJ/mol changes one 8-fold at 300 °C. The methods share their entropies, whose error can be tenfold too, and isn't in the spread.", "200 °C": {"log10_of_the_rate_per_s": {"ωB97M-V": -34.7, "PBE0-D3(BJ)": -32.3, "r²SCAN-D4": -30.2, "ωB97M(2)": -34.9, "CCSD(T)": -34.5}, "spread_across_methods_in_powers_of_ten": 4.7, "in_ωB97M-V": {"set_by": "the products' parting", "ΔH_kJ_per_mol": 491, "log10_of_the_prefactor_of_exp(−ΔH/RT)_per_s": 19.4}}, "300 °C": {"log10_of_the_rate_per_s": {"ωB97M-V": -25.3, "PBE0-D3(BJ)": -23.3, "r²SCAN-D4": -21.6, "ωB97M(2)": -25.4, "CCSD(T)": -25.1}, "spread_across_methods_in_powers_of_ten": 3.9, "in_ωB97M-V": {"set_by": "the products' parting", "ΔH_kJ_per_mol": 490, "log10_of_the_prefactor_of_exp(−ΔH/RT)_per_s": 19.3}}, "400 °C": {"log10_of_the_rate_per_s": {"ωB97M-V": -18.7, "PBE0-D3(BJ)": -17.0, "r²SCAN-D4": -15.5, "ωB97M(2)": -18.8, "CCSD(T)": -18.5}, "spread_across_methods_in_powers_of_ten": 3.3, "in_ωB97M-V": {"set_by": "the products' parting", "ΔH_kJ_per_mol": 489, "log10_of_the_prefactor_of_exp(−ΔH/RT)_per_s": 19.2}}}, "species": [{"species": "B(NMe2)(OH)2", "name": "(dimethylamino)dihydroxyborane", "formula": "C2H8BNO2", "spin": "singlet", "starts_relaxed": {"by the learned potential": 32, "by DFT, until clearly higher": 2}, "in_PBE0-D3(BJ)": {"bonds_to_the_centre": [{"ligand": "NMe2", "count": 1, "distances_Å": {"B–N": 1.414}, "bond_order": 1.14, "relaxed_force_constant_N_per_m": 601, "ligand's_intrinsic_charge_e": -0.11}, {"ligand": "OH", "count": 2, "distances_Å": {"B–O": 1.376}, "bond_order": 1.06, "relaxed_force_constant_N_per_m": 590, "ligand's_intrinsic_charge_e": -0.25}], "angles_degrees": {"N–B–O": [119, 125], "O–B–O": [117]}, "centre's_charge_e": {"intrinsic": 0.61, "Bader": 2.34}, "dipole_moment_D": 1.76, "highest_filled_level_eV": -6.62, "orbital_gap_eV": 6.29, "zero_point_energy_kJ_per_mol": 308.0, "entropy_at_298_K_J_per_mol_K": 351, "strongest_harmonic_infrared_bands_[cm⁻¹,km/mol]": [[395, 147], [1018, 125], [1405, 307], [1583, 357], [3003, 147]], "atoms_Å": "B 0.000 0.000 0.000; C 1.052 1.522 -1.674; N 0.053 0.552 -1.300; C -0.849 0.224 -2.368; H 1.704 1.730 -0.829; H 0.588 2.462 -1.996; H 1.667 1.154 -2.505; H -0.314 -0.199 -3.228; H -1.597 -0.508 -2.061; H -1.390 1.111 -2.721; O 0.930 0.406 0.929; H 0.791 -0.037 1.765; O -0.928 -0.931 0.419; H -1.560 -1.195 -0.246"}}, {"species": "B(OH)2", "name": "dihydroxoboron", "formula": "H2BO2", "spin": "doublet", "⟨S²⟩_in_ωB97M-V": 0.752, "starts_relaxed": {"by the learned potential": 32, "by DFT, until clearly higher": 4}, "in_PBE0-D3(BJ)": {"bonds_to_the_centre": [{"ligand": "OH", "count": 2, "distances_Å": {"B–O": 1.348}, "bond_order": 1.23, "relaxed_force_constant_N_per_m": 651, "ligand's_intrinsic_charge_e": -0.19}], "angles_degrees": {"O–B–O": [120]}, "centre's_charge_e": {"intrinsic": 0.38, "Bader": 1.62}, "centre's_intrinsic_spin_population": 0.88, "dipole_moment_D": 1.55, "highest_filled_level_eV": -5.85, "orbital_gap_eV": 4.39, "zero_point_energy_kJ_per_mol": 83.4, "entropy_at_298_K_J_per_mol_K": 253, "strongest_harmonic_infrared_bands_[cm⁻¹,km/mol]": [[542, 148], [945, 284], [1216, 169], [1472, 302], [3939, 286]], "atoms_Å": "B 0.000 0.000 0.000; O 0.240 -0.596 -1.185; H 0.555 0.009 -1.855; O -0.450 -0.720 1.047; H -0.586 -0.196 1.835"}}, {"species": "NMe2", "name": "dimethylaminyl radical", "formula": "C2H6N", "smiles": "C[N]C", "spin": "doublet", "⟨S²⟩_in_ωB97M-V": 0.754}], "run_times": ["search over shapes, conformers and spins, with the learned potential OrbMol-v2, 3 runs (5 to 14 atoms): 11 to 48 s each on 4 vCPUs (AMD EPYC).", "PBE0-D3(BJ) relaxations and vibrations, in our DFT code, 3 runs (5 to 14 atoms): 16 to 71 s each on 4 vCPUs (AMD EPYC).", "single points in four functionals, with PBE0's charges and bond orders, in our DFT code, 3 runs (5 to 14 atoms): 19 to 60 s each on 4 vCPUs (AMD EPYC).", "CCSD(T) in a triple-zeta basis, and MP2 in a quadruple-zeta one, in our DFT code (14 atoms): 57 s on 16 vCPUs (AMD EPYC).", "CCSD(T) in a triple-zeta basis, and MP2 in a quadruple-zeta one, in our DFT code (5 atoms): 17 s on 4 vCPUs (AMD EPYC).", "CCSD(T) in a triple-zeta basis, and MP2 in a quadruple-zeta one, in our DFT code (9 atoms): 28 s on 8 vCPUs (AMD EPYC).", "PBE0-D3(BJ) single points of the two unrelaxed fragments, in our DFT code (5 atoms): 7 s on 4 vCPUs (AMD EPYC)."]}